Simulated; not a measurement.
{"material": "amorphous Si₅₄Al₂₃La₁₈B₅ oxide", "family": "silicate glasses and oxynitrides", "design": {"base": "Si", "second": "B", "second_percent": 5, "third": "La", "third_percent": 18, "fourth": "Al", "fourth_percent": 23, "nitrogen": 0}, "nominal_atomic_percent": {"Al": 8.3, "B": 1.81, "La": 6.5, "O": 63.9, "Si": 19.49}, "method": "The learned potential PET-MAD-S 1.6 cooled 6 melts of about 98 atoms (starting temperature 4100 to 4500 K) at 110 to 120 K/ps, with its pressure corrected to DFT's, to 45% of their starting temperature, and then to 300 K in a few ps. r²SCAN+rVV10 then relaxed each glass's atoms and volume at 0 K. Springs kept the hot anions from pairing. So fast a quench leaves more disorder than a real glass has, and the composition may really crystallise or unmix. VASP then calculated the cells in r²SCAN+rVV10 at one k-point, without spin. A cell counts as relaxed if no force is over 0.15 eV/Å. A learned potential proposes how the ions follow a strain or a field, and directions in which it slides are pinned. That can leave one cell's modulus a fifth too high. The moduli are Voigt's averages, an upper bound. Neighbours are counted within 1.32 times the cation's usual distance to its three nearest anions, and their means are over the cations. The mean bond length averages each kind of bond's median. The formation energy is from the elements' crystals and molecules, whose runs had their own cutoff and k-meshes, with no correction. ε∞ and the Born charges are plain r²SCAN's. The spectrum is VASP's r²SCAN+U, with a U of 3 eV on La's 4f shell, in Dudarev's form. It is of independent electrons on a 2×2×2 mesh, with the empty bands raised by HSE06's shift from r²SCAN+U's levels. Tauc's line is fitted where α is 30,000 to 200,000 per cm, and no gap is given where it ends well below the cells' lowest transitions. The index is at 633 nm, from ε∞ in a finite field, with that spectrum's dispersion.", "check_against_measurements": {"summary": "Against measurements on dense films and bulk glasses of oxides and oxynitrides, this method's mean error, and its root-mean-square error in a change, were: density 1% low and 5% (45 cases); Young's modulus 18% low and 21% (29 cases); index 1% high and 3% (34 cases); dielectric constant κ 3% low and 37% (76 cases); Tauc gap 13% low and 23% (31 cases, and 1 with no value). Over amorphous materials of all sorts, they were 1% high and 2% for 50 bond lengths, and 1% high and 13% for 53 coordination numbers. No formation energy or thermal conductivity was compared. Those cases had no U on La, so the Tauc gap and the index with it haven't been compared with measurements.", "properties": {"density": {"bar": "met", "least_change_taken_as_resolved": "12%"}, "Young's modulus": {"bar": "missed, with an error in a change of 21% (23% among films), against a bar of 11% and 64% for predicting no change", "least_change_taken_as_resolved": "26%"}, "refractive index": {"bar": "missed, with an error in a change of 4.1% among films, against a bar of 3.5% and 19% for predicting no change", "least_change_taken_as_resolved": "7%"}, "dielectric constant κ": {"bar": "missed, with an error in a change of 37% (45% among films), against a bar of 15% and 90% for predicting no change", "least_change_taken_as_resolved": "57%"}, "Tauc gap": {"bar": "missed, with an error in a change of 23%, against a bar of 9% and 39% for predicting no change", "least_change_taken_as_resolved": "26%"}, "mean bond length": {"bar": "missed, with an error in a change of 2.7% among films, against a bar of 2% and 22% for predicting no change", "least_change_taken_as_resolved": "4%"}, "mean coordination number": {"bar": "missed, with an error in a change of 13% (15% among films), against a bar of 10% and 69% for predicting no change", "least_change_taken_as_resolved": "17%"}}}, "density_g_per_cm3": {"mean": 3.236, "standard_error": 0.062, "cells": 6}, "youngs_modulus_gpa": {"mean": 68.724, "standard_error": 3.96, "cells": 5}, "refractive_index": {"mean": 1.625, "standard_error": 0.013, "cells": 4}, "static_dielectric_constant": {"mean": 7.633, "standard_error": 0.281, "cells": 4}, "tauc_gap_ev": {"mean": 6.575, "standard_error": 0.045, "cells": 4}, "mean_coordination": {"mean": 4.495, "standard_error": 0.032, "cells": 6}, "mean_bond_length_angstrom": {"mean": 1.897, "standard_error": 0.007, "cells": 6}, "formation_energy_ev_per_atom": {"mean": -3.151, "standard_error": 0.014, "cells": 6}, "reuss_lower_bound_on_youngs_modulus_gpa": 55.525, "neighbours": {"Al": {"O": {"number": 4.061, "median_distance_angstrom": 1.76}}, "B": {"O": {"number": 3.0, "median_distance_angstrom": 1.377}}, "La": {"O": {"number": 6.895, "median_distance_angstrom": 2.543}}, "O": {"Al": {"number": 0.531, "median_distance_angstrom": 1.76}, "B": {"number": 0.088, "median_distance_angstrom": 1.377}, "La": {"number": 0.699, "median_distance_angstrom": 2.543}, "Si": {"number": 1.224, "median_distance_angstrom": 1.626}}, "Si": {"O": {"number": 4.026, "median_distance_angstrom": 1.626}}}, "spectrum": {"note": "Near and below the gap it includes the defect states that so fast a quench leaves.", "photon_energy_ev": [5.6, 6.1, 6.6, 7.1, 7.6, 8.1, 8.6, 9.1, 9.6], "epsilon_2": [0.001, 0.007, 0.032, 0.15, 0.438, 0.946, 1.433, 1.842, 2.058]}, "notes_on_the_results": {"remarks": ["Cell 2 gave no elastic constants. They came out unstable, which this method's noise can cause.", "HSE06's highest filled and lowest empty levels at Γ, which may be a defect's, lie 5.76, 5.60, 5.99, 5.90 eV apart in the cells. It puts the six levels on each side of the gap 1.20 eV further apart, on average, than r²SCAN+U does.", "Tauc's line is fitted to the cells' mean r²SCAN+U spectrum of independent electrons, raised by that much, where α is 30,000 to 200,000 cm⁻¹. α first reaches 10,000 cm⁻¹ at 6.75 eV and 100,000 cm⁻¹ at 7.70 eV.", "The cells' own indices are 1.648, 1.635, 1.630, 1.586, and those cells' mean density is 3.248 g/cm³."]}, "run_times": ["melt and quench on the learned potential PET-MAD-S 1.6 (with VASP's single points, to correct its pressure), 6 runs (97 to 102 atoms): 4,432 to 4,935 s each on 4 vCPUs (AMD EPYC).", "r²SCAN+rVV10 relaxation in VASP, 6 runs (97 to 102 atoms): 247 to 1,619 s each on 16 vCPUs (AMD EPYC, Intel Xeon).", "r²SCAN response to a field in VASP, 4 runs (97 atoms): 1,055 to 3,213 s each on 16 vCPUs (AMD EPYC, Intel Xeon).", "r²SCAN+rVV10 force constants in VASP, 4 runs (97 atoms): 579 to 1,259 s each on 16 vCPUs (AMD EPYC, Intel Xeon).", "r²SCAN+rVV10 elastic constants in VASP, 5 runs (97 to 102 atoms): 785 to 1,900 s each on 16 vCPUs (AMD EPYC, Intel Xeon).", "HSE06 levels in VASP, 4 runs (97 atoms): 134 to 718 s each on 16 vCPUs (AMD EPYC, Intel Xeon).", "r²SCAN+rVV10 elastic constants in VASP, with no result: 837 s on 16 vCPUs (Intel Xeon).", "r²SCAN response to a field in VASP (again, by damped steps, as the Born charges had missed their sum rule) (97 atoms): 1,432 s on 16 vCPUs (Intel Xeon).", "r²SCAN+U levels in VASP, 4 runs (97 atoms): 140 to 260 s each on 4 vCPUs (AMD EPYC, Intel Xeon).", "r²SCAN+U optical spectrum in VASP, 4 runs (97 atoms): 457 to 904 s each on 16 vCPUs (AMD EPYC)."]}